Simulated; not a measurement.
{"material": "amorphous SiO₂/largely crystalline HfO₂ with an oxide layer of 50% Cs and 50% Gd", "family": "dipole layers between amorphous silica and largely crystalline hafnia", "design": {"dopant": "Gd", "codopant": "Cs", "share": 50}, "added_cations_1e14_per_cm2": {"Cs": 3.63, "Gd": 3.63}, "method": "Learned potentials made this structure. NEP89 quenched the two films, and PET-MAD relaxed them, and then, with every mass set to 25 u, melted the middle of the stack at 5000 K, held it at 3200 K for 4.5 ps, cooled it to 1400 K in 9 ps and then to 100 K, and relaxed it. r²SCAN in VASP at 420 eV (PAW, Γ point, dipole correction) then relaxed it for up to 12 steps, towards 0.12 eV/Å. Atoms tagged 0 stayed where the potentials put them, and those tagged 2 moved as one body. A threshold shift is the vacuum step of a blank, which is the same stack with a layer of HfO₂, less this stack's. The learned potential is poor for open 4f shells, so it melted Y in place of Gd, and only the DFT relaxation tells the two apart. There Gd is trivalent, with its 4f electrons held in the core, so their levels are left out of the gap. Our DFT code has no PAW file of Eu, Gd or Yb with 4f in the core, so VASP calculated these cells. The undoped ones are our DFT code's.", "check_against_measurements": "This method missed its check: for six elements, differences between mean shifts were 0.32 V off, where 0.25 was allowed and predicting no change gives 0.44. That supports a large change's direction, and not its size. The other quantities are unchecked. No measured shift was compared for Cs. Measured with Gd alone, in other stacks: about −0.35 V from a cap of unknown dose, though +0.11 V without the gate's silicon overlayer (Caraveo-Frescas et al., Applied Physics Letters, 2012).", "limits": "There is no silicon channel, gate metal or fixed charge, and the layer was put at the interface by hand. The potentials have no explicit long-range electrostatics. PET-MAD's energies favour large dipoles more than r²SCAN's do, so it probably exaggerates differences between layers. The slab's free faces can set its gap. The melt's height is fixed by an assumed volume for each oxide, which the added thickness mostly repeats.", "note": "This is one small glass. Its step scatters from glass to glass by 0.6 to 1.2 V, depending on the layer, so only the mean of many is a prediction. A state's shares are of its weight inside VASP's PAW spheres, and another division would give other shares.", "zero_of_the_shifts": "The blank only adds HfO₂ to HfO₂, which should shift nothing, yet its vacuum step lies 0.26 ± 0.05 V from that of the stack with no layer, for an unknown cause. So the zero of these shifts is unsure by about that much, and those from the blank were mostly more negative than the measured ones.", "threshold_shift_of_all_cells_V": {"mean": -1.103, "standard_error": 0.09, "cells": 126, "mean_from_the_stack_with_no_layer": -0.842}, "r2SCAN": {"vacuum_step_hafnia_less_silica_eV": -0.671, "slab_gap_eV": 4.046, "highest_filled_state_shares": {"Si": 0.0, "O": 0.94, "Hf": 0.03, "Gd": 0.03, "Cs": 0.0}, "lowest_empty_state_shares": {"Si": 0.0, "O": 0.19, "Hf": 0.73, "Gd": 0.08, "Cs": 0.01}, "threshold_shift_V": -0.869, "largest_force_left_eV_per_angstrom": 0.407, "dopants": {"Cs": {"effective_coordination_number": 5.32, "oxygen_bond_angstrom": 3.124, "share_of_its_oxygens_on_Si": 0.81, "share_of_its_oxygens_on_Hf": 0.43}, "Gd": {"effective_coordination_number": 5.66, "oxygen_bond_angstrom": 2.33, "share_of_its_oxygens_on_Si": 0.48, "share_of_its_oxygens_on_Hf": 0.7}}, "Si_O_Si_bridges": 41, "oxygens_on_one_Si": 14, "O_O_bonds": 0}, "structure_from_the_learned_potentials": {"cell_angstrom": [10.5, 10.5, 31.0], "elements": "Si O Si O O O O Si Si Si O Si Si O O O O O Si O O O Si Si O O Si O O Si Si O Si O O O O O Si O O Si O O O O O Si Si O O O O Si Si O O O O O O Si Si O O O O Si O Si O O O Hf Hf O Hf Hf O Hf Hf O O O O O O O O O Hf Hf Hf O O O O O O O Hf Hf Hf Hf O O O O Hf O O O Hf O O Hf O O O O O Hf O O O O O Hf O O O O Hf O Hf Hf Hf Hf O O O O O Hf Gd O Cs O O Cs Gd O O O Cs Gd Cs Gd O O", "tags": "1111100100001101100111010101011000010011100001010010110000011100101110112221112112112111112221111212111212121111121222121121221211121111121112211111111111111111", "positions_angstrom": [[6.278, 6.644, 10.078], [0.364, 0.66, 12.769], [1.506, 4.107, 10.909], [0.795, 2.854, 11.628], [7.242, 0.147, 10.252], [4.228, 0.771, 6.431], [3.615, 0.023, 8.785], [10.112, 6.152, 10.525], [8.544, 1.323, 6.547], [1.654, 8.799, 7.051], [7.317, 7.693, 6.528], [6.32, 3.353, 6.583], [7.795, 4.412, 11.439], [7.353, 3.229, 10.404], [10.498, 6.438, 8.972], [6.749, 5.691, 11.292], [9.122, 4.916, 10.656], [3.289, 8.769, 6.882], [4.272, 9.977, 7.4], [6.483, 8.201, 10.306], [1.564, 3.498, 16.644], [8.334, 6.62, 13.633], [1.027, 1.058, 6.262], [5.964, 2.935, 9.659], [3.034, 5.487, 8.448], [5.166, 1.962, 10.69], [7.544, 6.204, 7.17], [9.623, 7.45, 11.344], [8.376, 9.32, 8.411], [5.506, 1.205, 12.123], [5.844, 9.481, 16.243], [3.107, 3.1, 7.557], [0.102, 6.146, 7.392], [7.594, 2.522, 5.998], [7.888, 10.376, 6.131], [9.903, 8.765, 13.671], [9.104, 5.886, 6.864], [1.35, 9.315, 8.593], [1.349, 5.058, 16.095], [9.758, 0.612, 10.376], [0.952, 5.59, 11.277], [2.081, 4.222, 8.092], [1.308, 1.248, 7.868], [0.946, 4.78, 7.085], [2.177, 1.953, 5.484], [0.281, 4.974, 14.886], [8.712, 1.345, 8.191], [6.673, 9.469, 11.229], [7.343, 9.203, 7.131], [6.665, 4.953, 6.59], [7.027, 1.236, 12.72], [1.139, 9.95, 6.004], [5.281, 10.076, 11.8], [3.916, 5.239, 9.804], [8.544, 0.18, 9.315], [5.803, 9.532, 7.523], [6.145, 2.661, 8.061], [0.892, 7.412, 6.742], [7.179, 6.339, 8.749], [7.902, 3.968, 12.95], [1.276, 3.693, 9.366], [0.492, 1.249, 11.312], [2.012, 0.276, 8.979], [4.918, 3.121, 5.746], [3.115, 4.463, 11.016], [10.025, 1.533, 5.902], [1.819, 0.719, 10.502], [8.922, 7.836, 12.818], [5.169, 4.321, 9.504], [3.613, 2.255, 6.257], [4.618, 6.644, 10.146], [7.79, 9.008, 12.324], [2.097, 9.678, 23.667], [9.103, 8.007, 24.798], [0.364, 5.57, 23.189], [0.366, 6.305, 21.2], [9.026, 2.671, 22.631], [6.402, 1.484, 14.863], [9.113, 4.58, 23.695], [3.986, 4.15, 20.142], [5.582, 7.616, 20.979], [7.354, 6.762, 24.925], [4.108, 5.96, 21.139], [7.3, 1.254, 22.464], [5.601, 1.614, 24.372], [5.727, 7.19, 19.011], [0.212, 8.887, 21.436], [2.098, 7.334, 19.262], [2.836, 5.735, 15.98], [5.222, 2.522, 20.471], [3.844, 0.279, 24.204], [7.345, 0.278, 24.216], [5.601, 8.015, 24.791], [9.214, 9.534, 19.57], [3.844, 3.685, 22.245], [2.36, 4.694, 19.098], [3.984, 8.828, 21.159], [3.856, 9.201, 25.508], [2.337, 2.455, 20.572], [9.104, 1.61, 24.388], [0.121, 0.215, 20.458], [1.684, 2.788, 18.489], [3.794, 0.76, 20.295], [3.864, 5.573, 23.188], [3.535, 1.964, 18.452], [2.103, 1.614, 24.37], [7.339, 6.296, 21.234], [2.092, 7.108, 22.991], [7.188, 5.748, 18.501], [3.882, 1.088, 22.327], [9.186, 1.801, 20.72], [6.612, 9.803, 14.835], [2.035, 2.708, 22.623], [5.614, 4.587, 23.684], [0.619, 6.016, 17.224], [0.343, 0.276, 24.215], [5.594, 7.107, 22.985], [3.853, 6.76, 24.928], [10.432, 3.923, 19.011], [0.349, 9.196, 25.516], [7.203, 8.841, 20.885], [7.218, 9.927, 19.06], [7.343, 9.2, 25.516], [7.54, 3.823, 18.833], [2.113, 4.584, 23.686], [0.354, 6.756, 24.934], [7.377, 3.724, 22.125], [7.369, 5.571, 23.187], [0.314, 3.651, 22.206], [5.375, 0.029, 19.401], [8.372, 1.582, 15.077], [5.603, 9.68, 23.656], [8.997, 2.506, 18.942], [2.048, 10.159, 20.145], [0.559, 5.825, 19.184], [8.977, 7.743, 20.955], [5.714, 2.642, 22.574], [2.1, 8.01, 24.796], [7.007, 9.051, 17.345], [9.051, 6.654, 19.207], [0.47, 1.064, 22.351], [9.106, 7.104, 22.99], [9.097, 9.674, 23.67], [2.087, 8.161, 21.073], [3.821, 6.775, 17.679], [4.636, 8.401, 16.416], [4.82, 4.942, 13.928], [7.653, 1.199, 18.26], [6.082, 3.118, 15.909], [9.737, 8.446, 16.546], [8.858, 0.242, 13.518], [0.268, 1.317, 18.616], [7.644, 5.761, 16.659], [4.712, 1.729, 13.422], [2.155, 8.47, 12.216], [8.616, 4.857, 14.83], [2.448, 1.073, 15.137], [5.726, 2.418, 17.929], [5.087, 4.757, 18.545], [5.375, 0.578, 16.498]]}, "structure_after_r2SCAN": {"cell_angstrom": [10.5, 10.5, 31.0], "elements": "Si O Si O O O O Si Si Si O Si Si O O O O O Si O O O Si Si O O Si O O Si Si O Si O O O O O Si O O Si O O O O O Si Si O O O O Si Si O O O O O O Si Si O O O O Si O Si O O O Hf Hf O Hf Hf O Hf Hf O O O O O O O O O Hf Hf Hf O O O O O O O Hf Hf Hf Hf O O O O Hf O O O Hf O O Hf O O O O O Hf O O O O O Hf O O O O Hf O Hf Hf Hf Hf O O O O O Hf Gd O Cs O O Cs Gd O O O Cs Gd Cs Gd O O", "tags": "1111100100001101100111010101011000010011100001010010110000011100101110112221112112112111112221111212111212121111121222121121221211121111121112211111111111111111", "positions_angstrom": [[6.218, 6.735, 10.022], [0.452, 0.667, 12.776], [1.513, 4.13, 10.905], [0.787, 2.877, 11.625], [7.191, 0.221, 10.16], [4.228, 0.771, 6.431], [3.615, 0.023, 8.785], [10.128, 6.233, 10.551], [8.544, 1.323, 6.547], [1.654, 8.799, 7.051], [7.317, 7.693, 6.528], [6.32, 3.353, 6.583], [7.68, 4.569, 11.52], [7.332, 3.408, 10.42], [10.498, 6.438, 8.972], [6.639, 5.826, 11.28], [9.069, 5.082, 10.862], [3.289, 8.769, 6.882], [4.272, 9.977, 7.4], [6.396, 8.298, 10.267], [1.956, 4.476, 16.527], [8.268, 6.728, 13.416], [1.027, 1.058, 6.262], [5.979, 3.031, 9.636], [3.034, 5.487, 8.448], [5.166, 2.038, 10.619], [7.544, 6.204, 7.17], [9.732, 7.604, 11.313], [8.376, 9.32, 8.411], [5.613, 1.403, 12.079], [6.14, 10.38, 16.124], [3.107, 3.1, 7.557], [0.102, 6.146, 7.392], [7.594, 2.522, 5.998], [7.888, 10.376, 6.131], [9.816, 8.856, 13.704], [9.104, 5.886, 6.864], [1.35, 9.315, 8.593], [1.567, 5.986, 15.926], [9.738, 0.604, 10.413], [0.962, 5.615, 11.264], [2.081, 4.222, 8.092], [1.308, 1.248, 7.868], [0.946, 4.78, 7.085], [2.177, 1.953, 5.484], [0.429, 5.705, 14.809], [8.712, 1.345, 8.191], [6.636, 9.578, 11.172], [7.343, 9.203, 7.131], [6.665, 4.953, 6.59], [7.186, 1.518, 12.484], [1.139, 9.95, 6.004], [5.341, 10.256, 11.87], [3.91, 5.282, 9.803], [8.544, 0.18, 9.315], [5.803, 9.532, 7.523], [6.145, 2.661, 8.061], [0.892, 7.412, 6.742], [7.179, 6.339, 8.749], [7.581, 4.17, 13.07], [1.268, 3.704, 9.368], [0.509, 1.25, 11.313], [2.012, 0.276, 8.979], [4.918, 3.121, 5.746], [3.122, 4.475, 11.0], [10.025, 1.533, 5.902], [1.822, 0.761, 10.482], [8.925, 7.977, 12.728], [5.176, 4.408, 9.441], [3.613, 2.255, 6.257], [4.564, 6.725, 10.079], [7.788, 9.114, 12.223], [2.446, 10.714, 23.466], [9.452, 9.043, 24.596], [0.712, 6.606, 22.988], [0.683, 7.314, 21.018], [9.376, 3.716, 22.461], [6.761, 2.345, 14.545], [9.461, 5.617, 23.494], [4.326, 5.142, 19.988], [5.912, 8.612, 20.781], [7.702, 7.798, 24.724], [4.432, 6.984, 20.945], [7.645, 2.297, 22.291], [5.95, 2.651, 24.171], [6.028, 8.13, 18.856], [0.56, 9.896, 21.266], [2.371, 8.358, 19.085], [2.982, 6.793, 15.676], [5.556, 3.538, 20.31], [4.193, 1.315, 24.003], [7.694, 1.315, 24.015], [5.949, 9.051, 24.59], [9.552, 10.537, 19.427], [4.198, 4.722, 22.078], [2.722, 5.721, 18.914], [4.344, 9.866, 20.926], [4.204, 10.237, 25.306], [2.721, 3.509, 20.406], [9.452, 2.647, 24.186], [0.459, 1.224, 20.317], [2.052, 3.774, 18.355], [4.156, 1.769, 20.124], [4.212, 6.61, 22.986], [3.868, 2.934, 18.301], [2.451, 2.651, 24.168], [7.678, 7.313, 21.039], [2.441, 8.144, 22.79], [7.492, 6.705, 18.371], [4.224, 2.116, 22.145], [9.522, 2.811, 20.572], [6.882, 10.505, 14.688], [2.392, 3.746, 22.452], [5.962, 5.623, 23.483], [0.869, 6.948, 17.072], [0.691, 1.313, 24.014], [5.942, 8.143, 22.784], [4.202, 7.796, 24.727], [10.805, 4.902, 18.882], [0.698, 10.233, 25.315], [7.522, 9.836, 20.678], [7.568, 10.942, 18.895], [7.691, 10.236, 25.315], [7.893, 4.79, 18.705], [2.461, 5.621, 23.485], [0.702, 7.792, 24.733], [7.724, 4.76, 21.945], [7.717, 6.607, 22.986], [0.666, 4.676, 22.036], [5.756, 1.129, 19.19], [8.694, 2.161, 14.78], [5.951, 10.716, 23.454], [9.362, 3.501, 18.794], [2.386, 11.192, 20.013], [0.872, 6.804, 19.032], [9.321, 8.758, 20.764], [6.064, 3.678, 22.397], [2.448, 9.046, 24.595], [7.31, 9.986, 17.241], [9.388, 7.658, 19.03], [0.838, 2.1, 22.163], [9.455, 8.14, 22.788], [9.446, 10.71, 23.469], [2.436, 9.206, 20.885], [4.077, 7.673, 17.548], [4.916, 9.315, 16.294], [5.294, 6.323, 13.979], [8.075, 2.177, 18.07], [6.664, 4.002, 15.665], [10.163, 9.498, 16.53], [8.829, 0.402, 13.477], [0.633, 2.316, 18.498], [7.867, 6.619, 16.527], [4.921, 2.083, 13.346], [2.104, 8.42, 12.665], [8.701, 5.239, 14.908], [2.379, 2.112, 14.671], [6.095, 3.331, 17.731], [5.436, 5.694, 18.384], [5.772, 1.509, 16.273]]}, "run_times": ["melt and quench of 2 cells with the learned potential PET-MAD, 64 runs (160 atoms): 2,176 to 5,678 s each on 4 vCPUs (AMD EPYC, Intel Xeon).", "r²SCAN relaxation in VASP, 126 runs (160 atoms): 1,190 to 7,216 s each on 16 vCPUs (AMD EPYC, Intel Xeon).", "HSE06 single point in VASP, 4 runs (160 atoms): 1,273 to 1,780 s each on 16 vCPUs (AMD EPYC, Intel Xeon)."]}